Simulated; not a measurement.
{"formula": "AsSO5", "space_group": "P-1", "property": "electric field gradients and quadrupole couplings", "method": {"name": "r²SCAN", "program": "dft", "known_error": "In our tests on 74 crystals, 83 quadrupole couplings of various elements lay typically 10% from the measured ones, and within 25% four times in five, though small ones can be far off."}, "notes": ["The gradients are for atoms at rest. Vzz is the tensor's principal value of largest size. A coupling is the size of eQVzz/h, for the isotope's tabulated quadrupole moment Q (Stone, IAEA, INDC(NDS)-0833, 2021). A site's number counts its element's sites in the structure's order.", "The remaining notes are on the crystal's structure and ground state.", "The gap in r²SCAN is typically 20 to 30% too narrow, by our tests."], "values": {"sites": {"As1": {"Vzz_1e21_V_per_m2": -14.2, "asymmetry": 0.45, "Vzz_axis": "at 14° to its shortest bond (to O)", "isotope": "75As", "quadrupole_coupling_size_MHz": 107, "highest_NQR_line_MHz": 55.1}, "As2": {"Vzz_1e21_V_per_m2": -31.0, "asymmetry": 0.12, "Vzz_axis": "towards a neighbouring O", "isotope": "75As", "quadrupole_coupling_size_MHz": 233, "highest_NQR_line_MHz": 117}, "S": {"Vzz_1e21_V_per_m2": -2.33, "asymmetry": 0.28, "isotope": "33S", "quadrupole_coupling_size_MHz": 3.92, "highest_NQR_line_MHz": 1.98}, "O1": {"Vzz_1e21_V_per_m2": 18.5, "asymmetry": 0.16, "isotope": "17O", "quadrupole_coupling_size_MHz": 11.5, "highest_NQR_line_MHz": 3.42}, "O2": {"Vzz_1e21_V_per_m2": 15.0, "asymmetry": 0.5, "isotope": "17O", "quadrupole_coupling_size_MHz": 9.31, "highest_NQR_line_MHz": 2.68}, "O3": {"Vzz_1e21_V_per_m2": 14.2, "asymmetry": 0.26, "isotope": "17O", "quadrupole_coupling_size_MHz": 8.82, "highest_NQR_line_MHz": 2.61}, "O4": {"Vzz_1e21_V_per_m2": 14.3, "asymmetry": 0.27, "isotope": "17O", "quadrupole_coupling_size_MHz": 8.83, "highest_NQR_line_MHz": 2.61}, "O5": {"Vzz_1e21_V_per_m2": 16.1, "asymmetry": 0.32, "isotope": "17O", "quadrupole_coupling_size_MHz": 9.94, "highest_NQR_line_MHz": 2.93}}}, "structure": {"cell": {"a": 5.069, "b": 5.497, "c": 6.893, "alpha": 107.24, "beta": 105.12, "gamma": 99.22}, "sites": [["As", "1a", 0, 0, 0], ["As", "1b", 0, 0, 0.5], ["S", "2i", 0.342, 0.665, 0.2579], ["O", "2i", 0.0966, 0.942, 0.7317], ["O", "2i", 0.1154, 0.6791, 0.3611], ["O", "2i", 0.3164, 0.389, 0.1416], ["O", "2i", 0.3223, 0.8189, 0.1153], ["O", "2i", 0.3799, 0.227, 0.5622]], "relaxed_in": "r²SCAN", "starting_structure": "a calculated one from the Alexandria database"}, "ground_state": {"method": "r²SCAN", "program": "dft", "energy_above_hull_meV_per_atom": 99, "magnetic_order": "none"}, "notes_on_the_results": {"notes": ["By Löwdin's projections, As1's p orbital along the axis of Vzz holds 0.60 electrons, and the two across it 0.52 each on average; As2's p orbital along the axis of Vzz holds 0.65 electrons, and the two across it 0.63 each on average. These counts move charge from anions to cations, so they compare only between sites with like neighbours, and to about 0.03 electron. In our tests an imbalance of under 0.2 electron followed the gradient poorly."]}, "run_times": {"this_property": ["r²SCAN single point with electric field gradients (14 atoms, 240 k-points): 10 s on 16 vCPUs (AMD EPYC).", "r²SCAN single point (14 atoms, 240 k-points): 12 s on 16 vCPUs (AMD EPYC).", "Together these used 5.9 vCPU-minutes."]}}